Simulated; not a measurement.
{"formula": "Cs2K2ZnBi2", "space_group": "R-3m", "property": "effective masses", "method": {"name": "r²SCAN+rVV10 without spin–orbit coupling or phonons, as the bare bands' conductivity masses, averaged over each edge's carriers at 300 K", "program": "The DFT code and BoltzTraP2 26.3.1", "known_error": "Without spin–orbit coupling, masses in compounds of Tl, Pb, Bi, Po or At can be far off, and in our tests on two lead chalcogenides were about four times the measured ones or more."}, "notes": ["A carrier's mass is the harmonic mean over directions.", "The distance to the next band is the least at one k-point, among the states within 0.1 eV of the edge.", "Spin–orbit coupling on its heavy atoms can change the masses markedly.", "Coordinates of k are in the reciprocal axes of the conventional cell.", "The remaining notes are on the crystal's structure and ground state.", "Without spin–orbit coupling, the gap in r²SCAN+rVV10 of a compound of Pb, Bi or Po can be far wider than the real one, as it is in PbTe and Bi₂Te₃.", "With spin–orbit coupling a gap in r²SCAN+rVV10 is usually too narrow, so it needn't be nearer the real one than the gap without."], "values": {"electron_mass_mₑ": 0.24, "electron_masses_by_direction_mₑ": {"in the ab plane": 0.29, "along c": 0.19}, "electron_density_of_states_mass_mₑ": 0.24, "effective_density_of_conduction_states_at_300_K_per_cm3": 3e+18, "conduction_bottom_at": "Γ", "distance_to_the_next_conduction_band_eV": 1.23, "hole_mass_mₑ": 1.9, "hole_masses_by_direction_mₑ": {"in the ab plane": 1.7, "along c": 2.4}, "hole_density_of_states_mass_mₑ": 4.2, "effective_density_of_valence_states_at_300_K_per_cm3": 2.1e+20, "valence_top_at": "zone-boundary point k = (0, 0.5, 1)", "distance_to_the_next_valence_band_eV": 0.17}, "structure": {"cell": {"a": 6.341, "c": 28.918}, "sites": [["Cs", "6c", 0, 0, 0.3709], ["K", "6c", 0, 0, 0.2091], ["Zn", "3a", 0, 0, 0], ["Bi", "6c", 0, 0, 0.0882]], "relaxed_in": "r²SCAN+rVV10", "starting_structure": "a calculated one from the Open Quantum Materials Database"}, "ground_state": {"method": "r²SCAN+rVV10", "program": "dft", "energy_above_hull_meV_per_atom": 20, "magnetic_order": "none"}, "run_times": {"this_property": ["r²SCAN+rVV10 single point with band energies (7 atoms, 108 k-points, bands at 28 k-points): 18 s on 4 vCPUs (Intel Xeon).", "r²SCAN+rVV10 single point with band energies, 5 runs (7 atoms, 108 k-points): from 9 s (bands at 55 k-points) to 23 s (bands at 320 k-points) on 16 vCPUs (Intel Xeon), summing to 84 s.", "BoltzTraP2, band interpolation and Boltzmann transport (7 atoms, 4 bands, 428 irreducible k-points): 12 s on 4 vCPUs (Intel Xeon).", "Together these used 24 vCPU-minutes."]}}